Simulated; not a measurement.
{"formula": "TiTaO4", "space_group": "P2_1/c", "property": "refractive index and optical absorption", "method": {"name": "r²SCAN+U by independent particles, moved to HSE06's gap, without excitons, local fields, phonons or spin–orbit coupling", "program": "dft", "known_error": "We have no test on magnets, and in our tests on 54 other crystals with direct gaps over 1.2 eV, it missed the refractive index measured below the gap by 3% on average."}, "notes": ["In a magnet one shift for all transitions is crude, and those within an ion's own shell, which colour many such crystals, are missing.", "HSE06 can hold up moments and open a false gap in a compound that is really a metal, as many with one d electron or a mixed valence are.", "The onsets share the error of HSE06's gap. In our tests on seven magnetic oxides of Ti or V, HSE06's gap was 0.9 to 2.2 eV wider than the measured one.", "The remaining notes are on the crystal's structure and ground state.", "r²SCAN+U can choose the wrong magnetic order, or give one to a crystal that really has none.", "A U can give moments to a compound with one d electron that really has none, as it does the metal SrVO₃, and VO₂, whose ions really pair."], "caution": "Some of these results are doubtful; see the notes after them.", "values": {"refractive_index_at_long_wavelengths": 2.26, "electronic_permittivity": 5.12, "refractive_index_at_589_nm": 2.41, "refractive_index_at_589_nm_by_polarisation": {"along b": 2.33, "at 29° from a": 2.33, "at 52° from c": 2.55}, "birefringence_at_long_wavelengths": 0.142, "birefringence_at_589_nm": 0.224, "abbe_number": null, "onset_of_direct_absorption_at_1_per_μm_eV": 2.25, "onset_above_band_gap_eV": 0.49, "onset_of_direct_absorption_at_10_per_μm_eV": 2.88, "direct_absorption_at_589_nm_per_μm": 0.58, "efficiency_of_an_ideal_solar_cell_0.5_μm_thick_by_direct_absorption_percent": 14.4}, "structure": {"cell": {"a": 5.619, "b": 4.714, "c": 5.643, "beta": 113.39}, "sites": [["Ti", "2a", 0, 0, 0], ["Ta", "2d", 0.5, 0, 0.5], ["O", "4e", 0.1637, 0.1968, 0.366], ["O", "4e", 0.3587, 0.7078, 0.6668]], "relaxed_in": "r²SCAN+U (U = 1.4 eV on Ti)", "starting_structure": "a calculated one from the Alexandria database"}, "ground_state": {"method": "r²SCAN+U", "program": "dft", "energy_above_hull_meV_per_atom": 0, "magnetic_order": "antiferromagnetic"}, "notes_on_the_results": {"notes": ["Every transition is moved up by 0.78 eV, which makes the least direct gap 1.91 eV, as in HSE06. The band gap in HSE06 is 1.76 eV, and without phonons nothing is absorbed between the two.", "The transition across r²SCAN+U's least direct gap is forbidden or nearly so: its Kane energy 2|p|²/m is under 0.01 eV. No transition at that point up to 3.0 eV higher has a mean Kane energy of 1 eV.", "Direct absorption that is under 1 per μm, but can still matter in a thick piece, begins at the least direct gap of 1.91 eV.", "Some polarisation reaches 1 per μm at 2.04 eV, and at 2.30 eV all of them do, a spread of 0.26 eV. The first polarisation lies at 56° from c and the last at 4° from a, 53° apart. In between, the strongest absorption falls back to 1.2 per μm, at 2.20 eV.", "Up to 9 eV, the mean ε₂, smoothed by 0.1 eV, has peaks of 2.0 at 3.0 eV and 6.8 at 6.3 eV.", "Light of 589 nm lies above the direct gap, so the index there is the real part of a complex one, which we haven't tested and which can change fast with the wavelength. The mean index rises by 0.1062 from 656 to 486 nm, for an Abbe number of 13.3, which doesn't count, since the crystal absorbs at or near those wavelengths.", "Sunlight (AM1.5G) offers 20.7 mA/cm² above the band gap of 1.76 eV, of which a film 500 nm thick on a mirror, with no reflection at its front, absorbs 10.9 by direct transitions. With only the radiative loss of a perfect absorber with that gap, a film's efficiency would be 14.4%."]}, "run_times": {"this_property": ["HSE06 single point with band energies (24 atoms, 24 k-points, bands at 6 k-points, spin-polarised): 72 s on 16 vCPUs (AMD EPYC).", "r²SCAN+U single point with independent-particle optics, 2 runs (24 atoms, 128 k-points, spin-polarised): 70 s (1 k-point for the optics, 70 empty bands) and 17 min (104 empty bands, k·p interpolation between the k-points) on 16 vCPUs (AMD EPYC).", "Together these used 5.2 vCPU-hours."]}}